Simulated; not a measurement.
{"formula": "Y2SnF8", "space_group": "C2/m", "property": "band gap", "method": {"name": "HSE06, without phonons or spin–orbit coupling, but for the values that name the coupling", "program": "dft"}, "notes": ["HSE06's band edges were sought on its k-mesh, at points where the ground state's bands lie at or near their edges, and where its own levels pointed to a narrower gap. So a place that symmetry doesn't fix is usually taken from those bands, and is only rough.", "The change that spin–orbit coupling makes to the gap is from HSE06 made self-consistent with it.", "Coordinates of k are in the reciprocal axes of the conventional cell."], "structure": {"cell": {"a": 6.895, "b": 10.223, "c": 4.235, "beta": 102.14}, "sites": [["Y", "4g", 0, 0.3207, 0], ["Sn", "2c", 0, 0, 0.5], ["F", "4h", 0, 0.246, 0.5], ["F", "4i", 0.3792, 0, 0.7074], ["F", "8j", 0.191, 0.1364, 0.0766]], "relaxed_in": "r²SCAN", "starting_structure": "a calculated one from the Alexandria database"}, "values": {"band_gap_eV": 6.1, "gap_type": "indirect", "valence_top_at": "near k = (0.04, 1, 0.18)", "conduction_bottom_at": "zone-boundary point k = (0, 0, 0.5)", "least_direct_gap_eV": 6.14, "least_direct_gap_at": "zone-boundary point k = (0, 0, 0.5)", "band_gap_with_spin_orbit_eV": 6.04, "least_direct_gap_with_spin_orbit_eV": 6.07}, "ground_state": {"method": "r²SCAN", "program": "dft", "energy_above_hull_meV_per_atom": 66, "band_gap_eV": 5.19, "band_gap_with_spin_orbit_eV": 5.12, "magnetic_order": "none"}, "notes_on_the_results": {"on_the_method": {"known_error": "In our tests on 19 halides to which it gave over 6 eV, HSE06 was 2 eV narrower than the measured gap on average."}}, "run_times": {"this_property": ["HSE06 single point with band energies, 2 runs (11 atoms): 9 s (24 k-points, bands at 2 k-points) and 11 s (36 k-points, bands at 5 k-points) on 16 vCPUs (AMD EPYC).", "HSE06+SOC single point with band energies (11 atoms, 24 k-points, bands at 2 k-points): 35 s on 16 vCPUs (AMD EPYC).", "Together these used 15 vCPU-minutes."]}}